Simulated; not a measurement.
{"material": "Hf2Be17", "space_group": "R-3m (166)", "method": "Plane-wave PAW DFT in our DFT code, on a perfect, fully ordered crystal, which may really be disordered, or stable only at another pressure or temperature. The main method, r²SCAN, relaxed it at 0 K within its space group, and searched its primitive cell for a lower electronic or magnetic state. Its Fermi surface is in r²SCAN, PBEsol, LAK (the meta-GGA of Lebeda, Aschebrock and Kümmel), HSE06 and r²SCAN with spin–orbit coupling, all from that structure and any moments, with no further search. Spin–orbit coupling is left out unless it's named. The interpolated bands were cut into sheets at a row of energies, for a thermal mean at 295 K, and Chambers's formula was summed over the electrons' semiclassical orbits on them, without magnetic breakdown. Except in any section on phonons, the scattering isn't calculated. Every state is assumed to have either the same mean free path λ or the same relaxation time, whose size then cancels from the weak-field Hall coefficient. In r²SCAN, PBEsol, LAK, HSE06 and r²SCAN with spin–orbit coupling the sheets are the program's coarser ones, since the run with the usual ones failed. The Hall tensors for assumed scattering in r²SCAN, PBEsol, LAK, HSE06 and r²SCAN with spin–orbit coupling, at 295 K, and any bands' parts of them, come instead from further runs, in which our own code summed the weak-field limit of Chambers's formula over the sheets' triangles, with no orbits. Those sheets were cut at the usual accuracy, though in PBEsol, LAK, HSE06 and r²SCAN with spin–orbit coupling without the program's optional refinement.", "definitions": "The Hall tensor R is that of E = (R B) × J, and is negative for electrons. Its mean is a third of its trace. The Hall density is 1/|eR|, from that mean, and counts the carriers only for a single round pocket. ρλ is the resistivity times an equal path, and its mean is that of the mean conductivity. The Hall mobility is the size of the mean R over the mean resistivity, so in an anisotropic metal it mixes directions. It's left out where the anisotropy is extreme, or puts it above the mobility for every choice of axes. The ballistic conductance is per area of the named plane. x lies along a, y in the plane of a and b, and z at right angles to both.", "tests": "Our tests, as shares of a Hall tensor's largest component (or of 0.5e-10 m³/C, if that is more), for assumed scattering: in the main method, finer meshes and sheets moved about 4,000 metals' tensors at 0 K by a median 0.3%, about one in 100 by over 10%, and the worst by 56%. Our own sum over the triangles stands in for the orbits where the usual sheets failed, where ρλ differs over tenfold between directions, or where the tensors at 0 and 295 K lie very far apart. In PBEsol, VASP with BoltzTraP2 repeated 131 cells of up to 8 atoms within a median 2.5% for equal paths and 5% for equal times, though a tenth were over about 20% off, and the worst 73%. The finer settings moved the mean transverse magnetoresistance at 100 T nm by a median 0.3% of itself and up to 20%, where it's over 0.001%. HSE06's k-mesh is twice as coarse as the others', and neither it nor the phonons' meshes were tested.", "lab_check": "Our Hall coefficients missed their lab check, which was fixed beforehand for equal paths. In 15 nonmagnetic compounds at room temperature, two of them silicides and none an aluminide, the main method's differed from the measured ones by a median 59%, with one sign wrong, and 5 of 14 elements' signs were wrong too. For equal times the compounds' differed by 57%, with no sign wrong. With the phonons' own scattering they differed by 39%, with no sign wrong, in the 14 that gave a value. Most of the measurements are of films or were read off figures, and three doubtful ones were left out. Other studies of three of our worst misses, which we looked for only afterwards, differ from those used by up to tenfold and lie nearer to ours, so these figures may overstate our errors up to twofold.", "series": ["The Be–Hf system: Hall coefficients", "Crystals in R-3m with 2+3+6+6 Be and 2 X in the primitive cell: Hall coefficients"], "doubts": ["Some of these results are doubtful; see the notes after them."], "with_the_phonons'_scattering": "Its phonons weren't calculated, so its stability is unchecked too.", "Hall_coefficient_at_295_K_for_assumed_scattering_1e-10_m3_C": {"r²SCAN": {"equal_mean_free_paths": {"field along a": 2.78, "field along c": 2.08, "mean": 2.55}, "equal_relaxation_times": {"field along a": 2.87, "field along c": 2.05, "mean": 2.6}}, "PBEsol": {"equal_mean_free_paths": {"field along a": 2.48, "field along c": 1.88, "mean": 2.28}, "equal_relaxation_times": {"field along a": 2.77, "field along c": 1.78, "mean": 2.44}}, "LAK": {"equal_mean_free_paths": {"field along a": 3.37, "field along c": 2.02, "mean": 2.92}, "equal_relaxation_times": {"field along a": 3.36, "field along c": 2.14, "mean": 2.95}}, "HSE06": {"equal_mean_free_paths": {"field along a": 3.22, "field along c": 1.89, "mean": 2.78}, "equal_relaxation_times": {"field along a": 3.45, "field along c": 2.11, "mean": 3.0}}, "r²SCAN with spin–orbit coupling": {"equal_mean_free_paths": {"field along a": 3.03, "field along c": 2.54, "mean": 2.86}, "equal_relaxation_times": {"field along a": 2.89, "field along c": 1.73, "mean": 2.5}}}, "its_mean_for_equal_paths": {"sign": "All 5 methods with a value have it positive, though they share that assumption.", "range_across_methods_1e-10_m3_C": 0.64, "as_percent_of_their_mean_size": 24.0}, "from_that_mean": {"r²SCAN": {"sign": "as of holes", "Hall_density_1e22_per_cm3": 2.45, "Hall_density_per_atom": 0.226, "Hall_mobility_for_each_nm_of_path_cm2_V_s": 1.4}, "PBEsol": {"sign": "as of holes", "Hall_density_1e22_per_cm3": 2.74, "Hall_density_per_atom": 0.253, "Hall_mobility_for_each_nm_of_path_cm2_V_s": 1.25}, "LAK": {"sign": "as of holes", "Hall_density_1e22_per_cm3": 2.14, "Hall_density_per_atom": 0.197, "Hall_mobility_for_each_nm_of_path_cm2_V_s": 1.6}, "HSE06": {"sign": "as of holes", "Hall_density_1e22_per_cm3": 2.25, "Hall_density_per_atom": 0.207, "Hall_mobility_for_each_nm_of_path_cm2_V_s": 1.52}, "r²SCAN with spin–orbit coupling": {"sign": "as of holes", "Hall_density_1e22_per_cm3": 2.18, "Hall_density_per_atom": 0.201, "Hall_mobility_for_each_nm_of_path_cm2_V_s": 1.56}}, "by_band_in_r²SCAN_for_equal_paths": {"about": "The bands near the Fermi level, upwards in energy, but for those with next to no part. Two that a screw axis sticks together on a face of the zone count as one.", "bands": [{"percent_of_the_conductivity": 0.1, "part_of_the_mean_Hall_coefficient_1e-10_m3_C": 0.108}, {"percent_of_the_conductivity": 52.8, "part_of_the_mean_Hall_coefficient_1e-10_m3_C": 6.9}, {"percent_of_the_conductivity": 47.2, "part_of_the_mean_Hall_coefficient_1e-10_m3_C": -4.46}]}, "magnetoresistance": {"about": "The rise of the resistivity in a field, in % and to no finer than 0.001, for equal paths. It depends only on the field times the path. A mean is over fields and currents along x, y and z. These values have no lab check.", "transverse_mean": {"r²SCAN": {"100 T nm": 3.2, "1000 T nm": 64.0}, "PBEsol": {"100 T nm": 3.2, "1000 T nm": 64.0}, "LAK": {"100 T nm": 3.1, "1000 T nm": 63.0}, "HSE06": {"100 T nm": 3.1, "1000 T nm": 63.0}, "r²SCAN with spin–orbit coupling": {"100 T nm": 3.0, "1000 T nm": 63.0}}, "longitudinal_mean": {"r²SCAN": {"100 T nm": 1.8, "1000 T nm": 29.0}, "PBEsol": {"100 T nm": 1.8, "1000 T nm": 29.0}, "LAK": {"100 T nm": 1.7, "1000 T nm": 29.0}, "HSE06": {"100 T nm": 1.7, "1000 T nm": 29.0}, "r²SCAN with spin–orbit coupling": {"100 T nm": 1.6, "1000 T nm": 28.0}}, "in_r²SCAN_at_100_T_nm": {"field along x": {"current along x": 1.8, "current along y": 2.7, "current along z": 3.2}, "field along y": {"current along x": 2.8, "current along y": 1.7, "current along z": 3.2}, "field along z": {"current along x": 3.5, "current along y": 3.5, "current along z": 1.8}}}, "Fermi_surface": {"r²SCAN": {"rho_lambda_1e-16_ohm_m2": {"along a": 18.1, "along c": 18.3, "mean": 18.1}, "mean_speed_1e5_m_s": 6.73, "ballistic_conductance_1e15_S_m2": {"(0001)": 0.401, "(10-10)": 0.415, "(11-20)": 0.406, "(10-11)": 0.414}}, "PBEsol": {"rho_lambda_1e-16_ohm_m2": {"along a": 18.2, "along c": 18.2, "mean": 18.2}, "mean_speed_1e5_m_s": 6.28, "ballistic_conductance_1e15_S_m2": {"(0001)": 0.404, "(10-10)": 0.412, "(11-20)": 0.403, "(10-11)": 0.412}}, "LAK": {"rho_lambda_1e-16_ohm_m2": {"along a": 18.2, "along c": 18.3, "mean": 18.2}, "mean_speed_1e5_m_s": 6.92, "ballistic_conductance_1e15_S_m2": {"(0001)": 0.397, "(10-10)": 0.413, "(11-20)": 0.404, "(10-11)": 0.412}}, "HSE06": {"rho_lambda_1e-16_ohm_m2": {"along a": 18.3, "along c": 18.2, "mean": 18.3}, "mean_speed_1e5_m_s": 7.44, "ballistic_conductance_1e15_S_m2": {"(0001)": 0.399, "(10-10)": 0.41, "(11-20)": 0.401, "(10-11)": 0.41}}, "r²SCAN with spin–orbit coupling": {"rho_lambda_1e-16_ohm_m2": {"along a": 18.3, "along c": 18.7, "mean": 18.4}, "mean_speed_1e5_m_s": 6.58, "ballistic_conductance_1e15_S_m2": {"(0001)": 0.393, "(10-10)": 0.41, "(11-20)": 0.401, "(10-11)": 0.407}}}, "at_0_K": {"Hall_coefficient_1e-10_m3_C": {"r²SCAN": {"equal_mean_free_paths": {"field along a": 2.87, "field along c": 3.28, "mean": 3.01}, "equal_relaxation_times": {"field along a": 2.93, "field along c": 2.88, "mean": 2.92}}}, "largest_change_of_a_component_with_finer_meshes_and_sheets_in_r²SCAN": {"equal_mean_free_paths": {"1e-10_m3_C": 0.009, "percent_of_the_largest_component": 0.3}, "equal_relaxation_times": {"1e-10_m3_C": 0.013, "percent_of_the_largest_component": 0.5}}}, "copper_calculated_likewise": {"Hall_coefficient_at_295_K_1e-10_m3_C": {"with_the_phonons'_scattering": {"r²SCAN": -0.399, "PBEsol": -0.389, "RPBE": -0.477}, "equal_mean_free_paths": {"r²SCAN": -0.357, "PBEsol": -0.358, "LAK": -0.35, "HSE06": -0.375}, "equal_relaxation_times": {"r²SCAN": -0.452, "PBEsol": -0.453, "LAK": -0.444, "HSE06": -0.472}}, "transverse_magnetoresistance_at_100_T_nm_percent": {"r²SCAN": 0.027, "PBEsol": 0.027, "LAK": 0.027, "HSE06": 0.028}}, "structure_in_r²SCAN": {"conventional_cell": {"lengths_A": [7.4669, 7.4669, 10.898], "angles_deg": [90.0, 90.0, 120.0]}, "primitive_vectors_A": [[3.7335, 2.1555, 3.6327], [-3.7335, 2.1555, 3.6327], [0.0, -4.311, 3.6327]], "fractional_sites": [["Hf", 0.3378, 0.3378, 0.3378], ["Hf", 0.6622, 0.6622, 0.6622], ["Be", 0.0969, 0.0969, 0.0969], ["Be", 0.9031, 0.9031, 0.9031], ["Be", 0.0, 0.0, 0.5], ["Be", 0.5, 0.0, 0.0], ["Be", 0.0, 0.5, 0.0], ["Be", 0.2886, 0.7114, 0.0], ["Be", 0.0, 0.2886, 0.7114], ["Be", 0.7114, 0.0, 0.2886], ["Be", 0.7114, 0.2886, 0.0], ["Be", 0.0, 0.7114, 0.2886], ["Be", 0.2886, 0.0, 0.7114], ["Be", 0.6561, 0.1595, 0.6561], ["Be", 0.6561, 0.6561, 0.1595], ["Be", 0.1595, 0.6561, 0.6561], ["Be", 0.3439, 0.8405, 0.3439], ["Be", 0.8405, 0.3439, 0.3439], ["Be", 0.3439, 0.3439, 0.8405]]}, "notes_on_the_results": {"doubts": ["In r²SCAN its bands' parts of the mean Hall coefficient for equal paths nearly cancel, so unequal scattering could change even its sign."]}, "run_times": ["r²SCAN relaxation of the crystal, with a search for lower electronic states, in our DFT code (19 atoms): 107 s on 32 vCPUs (AMD EPYC).", "r²SCAN Fermi sheets at 295 K, with their orbits in a magnetic field, in our DFT code, in which at least one calculation stopped for want of memory: 53 s on 16 vCPUs (AMD EPYC).", "r²SCAN Fermi sheets at 295 K, with their orbits in a magnetic field, in our DFT code (19 atoms): 187 s on 16 vCPUs (Intel Xeon).", "r²SCAN Fermi sheets at 0 K, with their orbits in a magnetic field, in our DFT code, 2 runs (19 atoms): 46 to 63 s each on 16 vCPUs (AMD EPYC, Intel Xeon).", "PBEsol Fermi sheets at 295 K, with their orbits in a magnetic field, in our DFT code, in which at least one calculation stopped for want of memory: 39 s on 16 vCPUs (AMD EPYC 9R45).", "PBEsol Fermi sheets at 295 K, with their orbits in a magnetic field, in our DFT code (19 atoms): 88 s on 16 vCPUs (Intel Xeon).", "LAK Fermi sheets at 295 K, with their orbits in a magnetic field, in our DFT code, in which at least one calculation stopped for want of memory: 133 s on 16 vCPUs (Intel Xeon).", "LAK Fermi sheets at 295 K, with their orbits in a magnetic field, in our DFT code (19 atoms): 132 s on 16 vCPUs (AMD EPYC 9755).", "HSE06 Fermi sheets at 295 K, with their orbits in a magnetic field, in our DFT code, in which at least one calculation stopped for want of memory: 61 s on 16 vCPUs (AMD EPYC).", "HSE06 Fermi sheets at 295 K, with their orbits in a magnetic field, in our DFT code (19 atoms): 94 s on 16 vCPUs (AMD EPYC).", "r²SCAN with spin–orbit coupling Fermi sheets at 295 K, with their orbits in a magnetic field, in our DFT code, in which at least one calculation stopped for want of memory: 460 s on 16 vCPUs (Intel Xeon).", "r²SCAN with spin–orbit coupling Fermi sheets at 295 K, with their orbits in a magnetic field, in our DFT code (19 atoms): 76 s on 16 vCPUs (AMD EPYC).", "r²SCAN Fermi sheets at 295 K, for the sum over their triangles, in our DFT code (19 atoms): 745 s on 16 vCPUs (Intel Xeon).", "PBEsol Fermi sheets at 295 K, for the sum over their triangles, in our DFT code (19 atoms): 29 s on 16 vCPUs (AMD EPYC).", "LAK Fermi sheets at 295 K, for the sum over their triangles, in our DFT code (19 atoms): 102 s on 16 vCPUs (Intel Xeon).", "HSE06 Fermi sheets at 295 K, for the sum over their triangles, in our DFT code (19 atoms): 150 s on 16 vCPUs (AMD EPYC).", "r²SCAN with spin–orbit coupling Fermi sheets at 295 K, for the sum over their triangles, in our DFT code (19 atoms): 179 s on 16 vCPUs (Intel Xeon)."]}